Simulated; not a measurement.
{"formula": "Ba5ZnIn4", "space_group": "P4/mmm", "property": "orbital make-up of the electronic states", "method": {"name": "r²SCAN, with Löwdin's projections of the states", "program": "our DFT code", "known_error": "In our tests on 61 crystals, our DFT code and VASP agreed within 0.05 eV on a centre and 1 point on a share nine times in ten, but another choice of orbitals often changes a share by 10 to 60% of itself, and typically moves a centre by 0.1 eV, or by 0.3 for an early metal's d and 0.7 for a metal's p."}, "notes": ["Our DFT code projects the states on free atoms' orbitals, made orthogonal by Löwdin's method, and our own script averages over energy, so counts and shares are approximate.", "A shell's centre is the mean energy of the middle 80% of its filled states, over all its element's atoms, and its marks are the means around their 10% and 90% points. Its count includes its share of the bonds, so a formally empty shell has one too.", "In our tests against measurement (in arXiv:1505.05245 and arXiv:2007.11150), r²SCAN put the d states of Zn and Cd 1.6 to 3.2 eV too high.", "Energies are from the Fermi level, and states are counted down to −17 eV. A shell may have gaps between its marks, so its centre is a mean and needn't be a level. Weight in a distant band can pull a mark far out, and the centre too.", "Densities of states are of both spins, and are converged to about 5%, except beside narrow peaks and in dips. Those at the Fermi level are averaged over about 0.1 eV, so beside a steep edge they take in its tail.", "The rest of the states lies in shells that aren't named, such as most elements' outer s, or in no orbital, as between the atoms. Most metals' empty p shells aren't projected on, so their neighbours' counts and shares take in part of that weight.", "The empty d shell of Ba is projected on for the shares, and not for the counts.", "The d shell of Ba is wide enough to take in part of the neighbours' states, so its weight at the Fermi level can be too high.", "These states are calculated without spin–orbit coupling, which would split Ba 5p and In 5p."], "values": {"filled_shells": {"Ba 5p": {"electrons_per_atom": 6.0, "centre_eV": -14.06, "lower_mark_eV": -14.4, "upper_mark_eV": -13.8}, "Zn 3d": {"electrons_per_atom": 10.0, "centre_eV": -7.24, "lower_mark_eV": -7.3, "upper_mark_eV": -7.2}, "In 5s": {"electrons_per_atom": 1.7, "centre_eV": -4.99, "lower_mark_eV": -5.7, "upper_mark_eV": -3.7}, "In 5p": {"electrons_per_atom": 2.6, "centre_eV": -0.97, "lower_mark_eV": -4.7, "upper_mark_eV": -0.2}}, "states_at_the_fermi_level_per_eV_per_atom": 0.77, "mean_states_per_eV_per_atom_in_ranges_from_the_fermi_level": {"−1.5 to 0 eV": 0.84, "−0.3 to 0 eV": 0.77, "0 to 0.3 eV": 0.74, "0 to 1.5 eV": 0.67}, "shares_at_the_fermi_level_percent": {"In 5p": 48, "Ba 5d": 38, "In 5s": 2, "the rest": 11}, "states_at_the_fermi_level_per_eV_per_atom_of_its_element": {"Ba 5d": 0.6, "Zn 3d": 0.004, "In 5s": 0.043, "In 5p": 0.93}}, "structure": {"cell": {"a": 4.206, "c": 21.389}, "sites": [["Ba", "1a", 0, 0, 0], ["Ba", "2g", 0, 0, 0.2028], ["Ba", "2g", 0, 0, 0.4056], ["Zn", "1d", 0.5, 0.5, 0.5], ["In", "2h", 0.5, 0.5, 0.1011], ["In", "2h", 0.5, 0.5, 0.3043]], "relaxed_in": "r²SCAN", "starting_structure": "a calculated one from the Alexandria database"}, "ground_state": {"method": "r²SCAN", "program": "our DFT code", "energy_above_hull_meV_per_atom": 64, "magnetic_order": "none"}, "notes_on_the_results": {"notes": ["Within 1.5 eV of the Fermi level the density of states, per eV and atom and averaged over about 0.1 eV, is highest (1.16) at the upper end of that range. Within 1.5 eV of the Fermi level it is lowest (0.48) at the lower end of that range."]}, "run_times": {"this_property": ["Our DFT code, r²SCAN single point with density of states, 2 runs (10 atoms, 243 k-points, 768-point k-mesh for the density of states): 27 to 28 s each on 16 vCPUs (AMD EPYC).", "Of these, the runs added for the analysis of the shells (methods run: r²SCAN) used 7.5 vCPU-minutes.", "Of these, the runs added for the analysis of the Fermi level (methods run: r²SCAN) used 7.2 vCPU-minutes.", "A calculation may also rest on runs that weren't added for it."]}}